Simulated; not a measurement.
{"formula": "CsGeI3", "space_group": "R3m", "property": "relaxed structure and ground state", "method": {"name": "RPBE", "program": "dft", "in_general": "The crystal is relaxed with density functional theory in a plane-wave PAW code, using RPBE, a GGA functional, with spin. DFT starts from a learned potential's guess (PET-MAD or PET-OMat) where that lies near the starting structure, and from the starting structure too where the guess goes far. A few collinear magnetic orders are tried wherever a moment survives, and the relaxation keeps the starting symmetry unless such an order lowers it. All this is at 0 K, for perfectly ordered crystals, without zero-point energy, spin–orbit coupling, a Hubbard U or long-range dispersion forces.", "caveats": ["Spin–orbit coupling, which is left out, may narrow this gap. In our tests on 207 iodides, pooled over methods from PBE and r²SCAN to hybrids and G₀W₀, it took 0.2 eV off the gap in the median, and up to 0.5."]}, "values": {"volume_Å3_per_atom": 60.69, "density_g_per_cm3": 3.21, "formation_energy_eV_per_atom": -0.858, "band_gap_eV": 2.23, "least_direct_gap_eV": 2.23, "magnetic_order": "none"}, "structure": {"cell": {"a": 8.834, "c": 13.47}, "sites": [["Cs", "3a", 0, 0, 0], ["Ge", "3a", 0, 0, 0.4801], ["I", "9b", 0.1747, 0.8253, 0.2447]], "relaxed_in": "RPBE", "starting_structure": "a measured one from the Crystallography Open Database", "before_relaxation": {"space_group": "R3m", "cell": {"a": 8.358, "c": 10.61}, "sites": [["Cs", "3a", 0, 0, 0], ["Ge", "3a", 0, 0, 0.4706], ["I", "9b", 0.1639, 0.8361, 0.3391]]}}, "measured": ["The calculation began from the structure of COD 4123710 (Stoumpos et al., Journal of the American Chemical Society, 2015, doi:10.1021/jacs.5b01025)."], "notes_on_the_results": {"notes": ["Relaxed CsGeI₃: space group R3m, 5 atoms in the primitive cell, 60.69 Å³ per atom, 3.21 g/cm³", "Neighbours: Cs has 9 I (3 at 4.24 and 6 at 4.58 Å). Ge has 3 I at 2.76 Å [GeI₃ trigonal pyramid]. I has 1 Ge at 2.76 Å and 3 Cs (1 at 4.24 and 2 at 4.58 Å).", "DFT ends in this structure from a learned potential's guess, which lay near the starting structure.", "Formation energy: −0.858 eV per atom, from bcc Cs (space group Im-3m), Ge (space group Fd-3m) and solid I₂ (space group Cmce).", "Magnetism: no moments survive from a start with parallel spins.", "Band gap (RPBE): 2.23 eV, direct, at the zone-boundary point k = (0, 0, 1.5). Spin–orbit coupling, which is left out, may narrow this gap. In our tests on 207 iodides, pooled over methods from PBE and r²SCAN to hybrids and G₀W₀, it took 0.2 eV off the gap in the median, and up to 0.5. Here k is in the reciprocal axes of the conventional cell."]}, "run_times": {"this_calculation": ["RPBE single point (5 atoms, 54 k-points, spin-polarised): 12 s on 4 vCPUs (Intel Xeon).", "RPBE relaxation, 3 runs (5 atoms): from 23 s (80 k-points, 2 steps) to 2.6 min (108 k-points, 23 steps) on 4 vCPUs, summing to 3.5 min.", "RPBE single point with band energies, 3 runs (5 atoms, 32 k-points): from 6 s (bands at 11 k-points) to 17 s (bands at 44 k-points) on 4 vCPUs (Intel Xeon), summing to 32 s.", "Together these used 17 vCPU-minutes."]}}